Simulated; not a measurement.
{"step": "HI* → H* + I*", "covered_by": "acac*, 4 in the cell, or 2.5 a nm²", "abbreviations": {"acac": "acetylacetonate, C5H7O2"}, "face": "Ru(0001)", "about": "Part of a network of reactions for the thermal atomic layer deposition of Ru on itself. The slab was cut from the crystal at rev-vdW-DF2's lattice (a = 2.711, c = 4.276 Å), and is 6.4 Å thick, with its lowest 50% of atoms held. In rev-vdW-DF2's tests of this slab with Cl, CO and an adatom, a finer k-mesh than the energies' moved an energy of adsorption by up to 0.01 eV (0.5%), a wider cell (where the site was the same) by 0.01 eV (0.6%), and more held layers by 0.07 eV (3.3%), where the percentages are of those energies' mean size.", "method": "Plane-wave PAW DFT in our DFT code. rev-vdW-DF2 made the structures and vibrations, from starts that learned potentials proposed, and r²SCAN+rVV10, optB88-vdW and RPBE are single points on those structures. optB88-vdW is close kin to rev-vdW-DF2, so their agreement shows little. RPBE has no dispersion, so it binds large fragments too weakly, to the slab and to each other. A star marks what is adsorbed. Energies are electronic, with no zero-point energy unless they say so. PET-MAD ran with D3 dispersion. The slab is Ru100, with its lowest 50 atoms held, in a cell of 1.59 nm² by 25 Å, with a dipole correction. Its k-mesh is 2×2 shifted for structures and 3×3 shifted for energies, which are extrapolated from a Gaussian smearing of 0.2 eV. Each energy had a search for lower electronic states. rev-vdW-DF2's also tested for a magnet, and the other methods have spin only where it found one. In a bond or a structure the slab's atoms are marked (s) and the layer's (l), and z is from the slab's highest atom under the layer alone. Atoms count as bonded within 1.22 times the sum of their covalent radii plus 0.1 Å, and hollows of different stacking aren't told apart. Wavenumbers are with the slab held still, so by the reduced mass the stretch of a bond to one of its atoms is too low, by up to about half where that atom is much the lighter. The layer is held still too, so the stretch of a heavy atom's bond to one of its light atoms can be several times too low. The layer's copies are spectators, and whatever the equation names is added to them. Every structure has that same count, which stay whole on the slab but are arranged anew, and its energy is taken against the layer alone, as its own search arranged it, which needn't be the lowest way. What is added can squeeze the spectators into the rest of a small cell, which can cost more than on a wide face at this coverage. Only a metal atom that is added, bare or in a complex, may bond to spectators, and not if one of its ligands is their like. Any other bond to one counts as another species, and so as another step. Whether such a layer would form, or last at a process's temperature, isn't tested here. Each reactant and product is at its lowest found, in a cell of its own with the whole layer.", "the_layer_alone_in_rev-vdW-DF2": {"copies_by_their_bonds": {"C to 1 Ru (×2); O to 1 Ru (×2)": 2, "C to 1 Ru (×3); O to 1 Ru; O to 2 Ru": 1, "C to 1 Ru; H to 1 Ru (×2); O to 1 Ru (×2)": 1}}, "search": "The learned potential PET-MAD began 18 scans and 40 guesses with the bonds half made, tried tops in 112 further arrangements of the spectators, and refined the lowest. DFT tried 2 of its lowest paths, and a lower one may exist. Moves between sites, of the spectators too, are taken to be faster than the step.", "known_errors": ["Against 15 barriers of small molecules on Ru, Rh, Ir and NiAl, derived from measurements (three are those of functionals that match molecular beams, one of them RPBE), the mean absolute error was 0.41 eV (46% of the mean size) in rev-vdW-DF2, 0.50 (55%) in r²SCAN+rVV10, 0.35 (39%) in optB88-vdW and 0.16 (18%) in RPBE. On average rev-vdW-DF2 put the 7 from the gas 0.56 eV (77%) too low, the 5 splittings on the surface 0.29 eV (31%) too low and the 3 recombinations 0.28 eV (22%) too high. In rev-vdW-DF2, 29 differences between them of over 0.2 eV (0.87 on average) were 58% off, and 86% had the right sign. So rev-vdW-DF2 missed our pass mark (0.2 eV and 25%, with differences under 50% off and 85% right in sign). RPBE met it. Trends between faces are barely tested. No measured case had a halogen, a precursor or a large ligand, or was on Mo or a silicide.", "That check is of clean faces. Among spectators only two values were checked, water's binding among O on Ru and CO's barrier to burning among O on Rh (with 0.44 of a layer, against the measured 0.5), and the mean absolute error was 0.18 eV (20% of the mean size) in rev-vdW-DF2, 0.33 (37%) in r²SCAN+rVV10, 0.18 (21%) in optB88-vdW and 0.27 (30%) in RPBE. These are too few for a pass.", "A lower arrangement may exist. A fragment that is no step's reactant has seldom had such a start.", "Of 161 random states and tops on covered faces, a search twice as long from another seed found one lower by over 0.1 eV for 29 (18%), by 1.12 eV at most, and only a higher one for 25. It found one for 1 of the 2 that had none.", "In 14 random cases with no spin in the narrower cells, VASP's r²SCAN+rVV10 gave the saddles' heights over their two ends within 0.008 eV of this program's on average (1.0% of their mean size), and 0.04 eV at worst."], "outcome": "The top is a saddle that was converged on DFT's forces, with a negative curvature along its mode. DFT relaxations from its two sides gave the structures before and after it. Those could stop at 0.05 eV/Å, so either may be a shelf and no true minimum. The saddle's mode hardly changes the reacting I–H distance, so it's mainly another motion, such as a turn, a slide or an approach to the slab.", "top_above_the_reactants_eV": {"covered": {"r²SCAN+rVV10": 0.37, "optB88-vdW": 0.52, "RPBE": 0.81}}, "top_above_the_free_molecule_eV": {"covered": {"r²SCAN+rVV10": -0.16, "optB88-vdW": -0.09, "RPBE": 0.71, "signs": "differ, but only by RPBE's"}}, "top_above_the_products_eV": {"covered": {"r²SCAN+rVV10": 2.98, "optB88-vdW": 2.91, "RPBE": 3.02}}, "reaction_energy_eV": {"covered": {"rev-vdW-DF2": -2.4, "r²SCAN+rVV10": -2.6, "optB88-vdW": -2.39, "RPBE": -2.21, "range": "0.39 eV, 16% of their mean size (0.21 eV without RPBE)", "signs": "agree"}, "clean": {"rev-vdW-DF2": -2.42, "r²SCAN+rVV10": -2.64, "optB88-vdW": -2.32, "RPBE": -2.24}}, "rates": {"about": "By transition-state theory, at kT/h over the highest in free energy of the top and the two sides, with no tunnelling, diffusion or count of equivalent paths. Where two fragments meet, a constant is per site, and is to be multiplied by both coverages. The adsorbate's atoms vibrate harmonically on a rigid slab, with imaginary modes and those under 50 cm⁻¹ raised to that, which understates the entropy of what is loosely bound. They leave out the layer's own vibrations and the entropy of its arrangements.", "°C": [200, 300, 400], "forward": {"rev-vdW-DF2_zero_point_change_to_the_top_eV": -0.06, "rev-vdW-DF2_prefactor_over_the_top_at_300_°C_per_s": "2.9e+12", "log10_rate_constant_per_s": {"rev-vdW-DF2": [7.9, 8.7, 9.3], "r²SCAN+rVV10": [9.1, 9.7, 10.1], "optB88-vdW": [7.5, 8.4, 9.0], "RPBE": [4.4, 5.9, 6.9], "range": [4.7, 3.8, 3.2], "range_without_RPBE": [1.6, 1.3, 1.1]}}, "backward": {"rev-vdW-DF2_zero_point_change_to_the_top_eV": -0.06, "rev-vdW-DF2_prefactor_over_the_top_at_300_°C_per_s": "1.6e+13", "log10_rate_constant_per_s": {"rev-vdW-DF2": [-16.9, -11.6, -7.8], "r²SCAN+rVV10": [-17.9, -12.4, -8.5], "optB88-vdW": [-17.3, -11.9, -8.1], "RPBE": [-18.4, -12.8, -8.9], "range": [1.5, 1.2, 1.1], "range_without_RPBE": [1.0, 0.8, 0.7]}}, "from_the_gas": {"about": "Of an ideal gas that is trapped at every collision, and then either leaves or takes this step, on 15 sites a nm². It assumes a free way to where the path begins, which may be a ready hole in the layer, so the real chance may be orders of magnitude lower.", "collisions_per_site_and_s_at_10_Pa": [7100.0, 6500.0, 6000.0], "log10_chance_per_collision_if_the_way_in_is_free": {"rev-vdW-DF2": [-2.1, -2.1, -2.1], "r²SCAN+rVV10": [-0.8, -1.0, -1.1], "optB88-vdW": [-1.5, -1.6, -1.6], "RPBE": [-9.9, -8.5, -7.5], "range": [9.1, 7.5, 6.4], "range_without_RPBE": [1.3, 1.1, 1.0]}}}, "in_rev-vdW-DF2": {"apart": {"HI*": "it lies clear of the slab", "H*": "H to 3 Ru", "I*": "I to 3 Ru"}, "along_the_path": {"before": {"eV_against_the_top_on_the_structures_mesh": -0.3, "parting_I1–H2_Å": 1.83, "bonded": "I to 3 Ru"}, "top": {"eV_against_the_top_on_the_structures_mesh": 0.0, "parting_I1–H2_Å": 1.76, "bonded": "I to 3 Ru"}, "after": {"eV_against_the_top_on_the_structures_mesh": -2.43, "parting_I1–H2_Å": 3.04, "bonded": "I to 3 Ru; H to 3 Ru"}}, "at_the_top": {"bonds_to_the_slab_Å": {"I1–Ru(s)": [2.77, 2.77, 2.78]}, "own_bonds_Å": {"I1–H2": 1.76}, "bader_charge_e": 0.0, "bader_charges_e": {"I1": 0.1, "H2": -0.1}, "work_function_eV": {"the_layer_alone": 3.63, "with_it": 3.29}, "wavenumbers_cm-1": "600i 64 73 101 365 1286", "to_the_nearest_spectators_Å": ["H2–H(l) 1.94", "I1–H(l) 2.68", "I1–H(l) 2.99"], "structure_Å": "I1 0.00 0.00 2.14; H2 -0.17 -1.71 2.55; Ru(s) -0.01 -1.61 -0.12; Ru(s) -1.40 0.77 -0.12; Ru(s) 1.40 0.76 -0.13; H(l) 0.79 -3.38 2.68; H(l) -0.62 2.51 2.83; H(l) -2.63 -1.41 2.34"}}, "notes": ["HI* is bound differently on the clean face (I to 1 Ru), so the two faces' values are of unlike states.", "Some of the clean face's values are from a cell of another width.", "The clean face's top is no saddle."], "doubts": ["The barrier to getting through the layer from the gas has no estimate here, and may be what limits this step.", "Some of these results are doubtful; see the notes after them."], "notes_on_the_results": {"doubts": ["In rev-vdW-DF2 3 of 4 starts of HI* didn't stay as they were. The lowest of those became H* + I*, 1.78 eV below the given state, which may be short-lived.", "In rev-vdW-DF2 2 of 3 starts of HI* on the clean face didn't stay as they were. The lowest of those became H* + I*, 2.30 eV below the given state, which may be short-lived."]}, "run_times": ["a search for a fragment's layers with the learned potential PET-MAD (226 atoms): 8,138 s on 16 vCPUs (AMD EPYC).", "anneals by molecular dynamics, and relaxations with a learned potential, and not DFT (156 atoms): 108 s on one shared H100.", "relaxations with a learned potential, and not DFT (156 atoms): 3 s on one shared H100.", "rev-vdW-DF2 relaxation of a slab in our DFT code, 5 runs (156 atoms): 301 to 1,219 s each on 16 vCPUs (AMD EPYC).", "a run of our DFT code that needed more memory (156 atoms): 382 s on 16 vCPUs (AMD EPYC).", "rev-vdW-DF2 single point on a slab in our DFT code, with a search for lower electronic states (156 atoms): 546 s on 32 vCPUs (AMD EPYC).", "a search for a fragment's poses with the learned potential PET-MAD (102 atoms): 327 s on 16 vCPUs (Intel Xeon).", "a search for a step's saddles with the learned potential PET-MAD, 2 runs (102 to 158 atoms): 1,459 to 3,513 s each on 16 vCPUs (AMD EPYC).", "a search for a fragment's poses among spectators with the learned potential PET-MAD (158 atoms): 989 s on 16 vCPUs (AMD EPYC).", "rev-vdW-DF2 search for a saddle and its ends in our DFT code, with the learned potential PET-MAD choosing the steps (158 atoms): 4,533 s on 16 vCPUs (Intel Xeon).", "rev-vdW-DF2 single point on a slab in our DFT code, with a search for lower electronic states, 3 runs (156 to 158 atoms): 96 to 1,074 s each on 16 vCPUs (AMD EPYC).", "r²SCAN+rVV10 single point on a slab in our DFT code, with a search for lower electronic states, 2 runs (156 to 158 atoms): 575 to 582 s each on 16 vCPUs (AMD EPYC, Intel Xeon).", "optB88-vdW single point on a slab in our DFT code, with a search for lower electronic states, 2 runs (156 to 158 atoms): 174 to 431 s each on 16 vCPUs (AMD EPYC, Intel Xeon).", "RPBE single point on a slab in our DFT code, with a search for lower electronic states, 2 runs (156 to 158 atoms): 117 to 143 s each on 16 vCPUs (AMD EPYC).", "rev-vdW-DF2 force constants of an adsorbate by finite differences in our DFT code (158 atoms): 1,267 s on 16 vCPUs (Intel Xeon)."]}